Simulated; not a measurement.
{"formula": "LiBiO3", "space_group": "Pccn", "property": "elastic stiffness", "method": {"name": "r²SCAN, from the stresses under strains of about 1% with the atoms relaxed, at 0 K", "program": "dft", "known_error": "In our tests of r²SCAN on semiconductors and insulators without moments, the bulk modulus was typically 6% from the measured one (167 crystals), and the shear modulus 4%, mostly too high (57)."}, "notes": ["The constants are the independent ones, in Voigt's notation, with x along a and y in the plane of a and b.", "The first three moduli are a polycrystal's, as Hill's means of Reuss's and Voigt's bounds, and they give the sound speeds and the Debye temperature. The hydrostatic bulk modulus is a single crystal's, in the limit of zero pressure. The minimum conductivity is Cahill's estimate of what vibrations alone would carry in the same solid fully disordered, at high temperature, and isn't the crystal's.", "An elastically stable crystal can still have unstable vibrations.", "The values leave out spin–orbit coupling."], "caution": "The crystal's structure or ground state is in some doubt; see the notes after the results.", "values": {"bulk_modulus_GPa": 99.1, "shear_modulus_GPa": 56.7, "young_modulus_GPa": 143, "poisson_ratio": 0.26, "elastically_stable": true, "elastic_constants_GPa": {"C11": 138, "C12": 69.6, "C13": 43.9, "C22": 197, "C23": 67.8, "C33": 216, "C44": 42.6, "C55": 41.5, "C66": 92.2}, "density_g_per_cm3": 7.46, "hydrostatic_bulk_modulus_GPa": 96.8, "bulk_modulus_bounds_GPa": [96.8, 101], "shear_modulus_bounds_GPa": [53.6, 59.8], "universal_anisotropy_index": 0.63, "bulk_over_shear_modulus": 1.75, "young_moduli_along_x_y_z_GPa": [111, 151, 189], "linear_compressibilities_along_x_y_z_per_TPa": [5.22, 2.25, 2.87], "longitudinal_sound_speed_km_per_s": 4.84, "transverse_sound_speed_km_per_s": 2.76, "mean_sound_speed_km_per_s": 3.06, "debye_temperature_K": 401, "minimum_lattice_thermal_conductivity_W_per_m_K": 1.1}, "structure": {"cell": {"a": 4.935, "b": 8.858, "c": 10.748}, "sites": [["Li", "8e", -0.0009, 0.2113, 0.0953], ["Bi", "8e", 0.0039, 0.5859, 0.1367], ["O", "4c", 0.25, 0.25, 0.4483], ["O", "4d", 0.25, 0.75, 0.2205], ["O", "8e", 0.1917, 0.5942, 0.958], ["O", "8e", 0.2213, 0.0825, 0.1998]], "relaxed_in": "r²SCAN", "starting_structure": "a calculated one from the Materials Project"}, "ground_state": {"method": "r²SCAN", "program": "dft", "energy_above_hull_meV_per_atom": 0, "magnetic_order": "none"}, "notes_on_the_results": {"notes": ["The remaining notes are on the crystal's structure and ground state.", "The ground state's band edges weren't searched for again with spin–orbit coupling, so its gap with that may be too wide.", "At its size, the gap in r²SCAN is typically 20 to 40% too narrow, by our tests, and can be under half the real one."]}, "run_times": {"this_property": ["r²SCAN relaxation in a fixed cell for the elastic constants, 2 runs (40 atoms, 120 k-points, 5 steps): 5 s each on one H100 GPU.", "r²SCAN relaxation in a fixed cell for the elastic constants, 4 runs (40 atoms, 120 k-points, 5 steps): 55 s to 2.0 min each on 16 vCPUs, summing to 5.7 min.", "r²SCAN relaxation in a fixed cell for the elastic constants (40 atoms, 120 k-points, 2 steps): 58 s on 4 vCPUs (AMD EPYC 9R45).", "r²SCAN single point for the elastic constants (40 atoms, 120 k-points): 20 s on 16 vCPUs (AMD EPYC).", "Together these used 1.7 vCPU-hours and 10 s of an H100."]}}